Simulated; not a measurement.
{"step": "Si–H + H in a bond of the channel → bare Si + H₂, in a cell of charge +1", "site": "a dangling bond on Si, backed by two Si and one O", "place": "0.7 Å into the Si from interface 1, the upper (001) face of Si under HfSiO₄", "stack": "HfSiO₄ on Si(001)", "series": ["H that takes the H off one passivated site (at H108, a dangling bond on Si, backed by two Si and one O) in a stack of HfSiO₄ on Si(001), by that H", "the step X–H + H in a bond of the channel → bare X + H₂, in a cell of charge +1 (X is the site's own atom), at the dangling bonds in a stack of HfSiO₄ on Si(001)"], "model": "The clean cell has 234 atoms and is 10.9 × 10.9 Å in the plane. It repeats 17 Å of Si and 16 Å of amorphous HfSiO₄, with no vacuum. The cell is a periodic stack of 17 Å of Si(001), at its own r²SCAN lattice in the plane, and 16 Å of amorphous HfSiO₄, of about 5.5 g/cm³. The channel's two faces have 24 Si–O and 4 Si–H bonds, and 2 Si–Si between their own atoms. The film has just enough oxygen to close every shell. The learned potentials NEP89 and PET-MAD melted the film and cooled it over about 160 ps, with restraints that kept the faces' chosen bonds, the layers and a small dipole, and kept it from crystallising. It was chosen from several such quenches for a clean gap and a weak field in the channel, in r²SCAN. r²SCAN made and undid 24 defects in it, to let it settle, and relaxed its atoms and its period. A real interface has many local structures, and this is only one model.", "method": "Plane-wave PAW DFT in our DFT code, with waves that fade out about a cutoff of 510 eV and end at 561, the one k-point (¼, ¼, ¼) and 0.01 eV of Gaussian smearing. A model of springs sketched routes for this step, with its possible partners and the sides from which they meet. A learned potential followed those, and proposed 3 routes. The meta-GGA r²SCAN took a single point at each one's top, and relaxed the ends of each, with all atoms free in a fixed lattice. It ran a climbing-image nudged elastic band of five inner images on 3 of them, and the one with about the lowest top is given, with a preference for the named bonds and for low ends. The screened hybrid HSE06 then relaxed that route's ends and band again. The values in the double range-separated hybrid HISS are single points on HSE06's structures. A charge's periodic images are removed by this study's own solution of Komsa and Pasquarello's model for layered dielectrics. A band edge is the bulk's in the same functional, lined up by the potential in its layer. Every functional's start, top and end were solved with a search for lower electronic states. This is one step at one site of one model, and another mechanism can be lower. The energies have no vibrations, tunnelling or temperature.", "known_errors": "Against 10 measured activation energies of H₂'s reaction with dangling bonds and of the H's loss, with zero-point terms, HSE06 was 0.35 eV off on average (16% of their size). That missed our marks, but beat predicting no change between like cases. The others' mean misses were: HISS 0.36 eV (17%), r²SCAN 0.39 eV (18%). At the Si and Ge of a channel, its barriers counted from H₂ in the gas were on average 0.33 eV too low (21%), and its energies to free an H atom 0.48 eV too high (18%). Some of the measured barriers count from H₂ dissolved in the oxide, which could move that first error by 0.1 eV (6%) either way. Those are all in Si, SiGe, SiC or SiO₂, and no other material's, passivant's or step's energy was checked. In 162 cases drawn at random, a wider search from another seed found a top over 0.1 eV lower in r²SCAN for 11, by up to 1.05 eV (65% of its barrier). In 124 cases, VASP's r²SCAN barrier on the same structures differed by 0.01 eV on average (0.9%). A site alone was relaxed once from the clean stack's structure, with no search for lower forms. ", "notes": ["In r²SCAN another route's start, with the reactants placed otherwise, lies 0.44 eV under this one's, so the barrier from there is that much higher."], "conventions": "The reaction energy is the end's less the start's. Each is this route's own local minimum, with the reactants or the products side by side, and their lowest form can lie well under it. Atoms keep their numbers in the clean stack, but for added ones and the site's own H, which follow those, and z runs across the layers. Each near atom is given in one periodic image, so a bond may cross the cell's edge. An IAO charge is an atom's charge in our DFT code's intrinsic atomic orbitals. This thin cell's gap is wider than the bulk's, so it can hold a carrier on atoms that it would leave in a thick layer.", "bonds_in_HSE06": {"broken": ["Si94–H236", "Si97–H235", "Si97–H236"], "formed": ["Si94–Si97", "H235–H236"]}, "barrier_eV": {"HSE06": 0.96, "HISS": 1.13, "r²SCAN": 0.92}, "reverse_barrier_eV": {"HSE06": 0.69, "HISS": 0.76, "r²SCAN": 0.65}, "reaction_energy_eV": {"HSE06": 0.27, "HISS": 0.37, "r²SCAN": 0.27}, "eV over the neutral dangling bond alone, H₂ in the gas and a hole at the valence edge of Si": {"start": {"HSE06": -0.54, "HISS": -0.82, "r²SCAN": -0.29}, "top": {"HSE06": 0.41, "HISS": 0.31, "r²SCAN": 0.64}, "end": {"HSE06": -0.28, "HISS": -0.44, "r²SCAN": -0.01}}, "agreement_of_the_functionals": {"spread_of_the_barrier": "0.21 eV, or 22% of HSE06's barrier", "all_give_the_reaction_energy_one_sign": true}, "paths": {"HSE06": {"distance_along_it_angstrom": [0.0, 0.73, 1.47, 2.18, 2.9, 3.42, 3.54], "uncorrected_energy_eV": [0.0, 0.11, 0.96, 0.35, 0.28, 0.27, 0.27], "lengths_angstrom": {"Si94–Si97": [2.96, 2.76, 2.39, 2.28, 2.27, 2.27, 2.27], "Si94–H236": [1.61, 1.59, 1.99, 2.69, 2.99, 3.03, 3.06], "Si97–H235": [1.47, 1.47, 1.59, 2.0, 2.42, 2.83, 2.81], "Si97–H236": [1.56, 1.59, 1.59, 1.96, 2.34, 2.54, 2.61], "Si102–H236": [3.11, 2.66, 2.81, 3.16, 3.5, 3.61, 3.56], "H235–H236": [2.19, 1.94, 1.15, 0.78, 0.76, 0.75, 0.75]}}, "r²SCAN": {"distance_along_it_angstrom": [0.0, 0.7, 1.44, 1.98, 2.49, 3.06, 3.67], "uncorrected_energy_eV": [0.0, 0.12, 0.92, 0.45, 0.35, 0.3, 0.28], "lengths_angstrom": {"Si94–Si97": [2.99, 2.74, 2.39, 2.28, 2.27, 2.27, 2.27], "Si94–H236": [1.61, 1.6, 2.03, 2.56, 2.88, 2.99, 3.14], "Si97–H235": [1.47, 1.48, 1.59, 1.92, 2.2, 2.61, 2.96], "Si97–H236": [1.56, 1.59, 1.59, 1.86, 2.14, 2.39, 2.78], "Si102–H236": [3.07, 2.66, 2.83, 3.08, 3.34, 3.53, 3.54], "H235–H236": [2.19, 1.95, 1.15, 0.79, 0.76, 0.75, 0.75]}}}, "hydrogen's_vibrations_in_r²SCAN": {"moving_atoms_with_all_others_held": ["H235", "H236"], "harmonic_modes_per_cm": {"start": [304, 649, 771, 977, 2079, 2249], "top": ["1125i", 479, 621, 909, 1737, 1802], "end": [177, 259, 335, 380, 392, 4309]}, "zero_point_energy_to_add_eV": {"barrier": {"H": -0.092, "D": -0.065}, "reverse_barrier": {"H": -0.019, "D": -0.013}, "reaction_energy": {"H": -0.073, "D": -0.052}}}, "rates": {"about": "Estimates as (kT/h) exp(−barrier/kT), with any zero-point term above, and with no entropy or tunnelling. They are for atoms that already lie as at that end, so the supply of a reactant isn't in them. A barrier under 0.15 eV has none, nor has a path with no top between its ends, or an end that is held or that lies over a dip. The isotope ratio is from the harmonic partition functions of the modes above. An error of 0.1 eV is a factor of 18 at 125 °C, and of 6 at 400 °C.", "forward at 125 °C": {"log10_per_second": {"HSE06": 1.9, "HISS": -0.2, "r²SCAN": 2.4}, "spread_in_decades": 2.6, "rate_over_that_with_D_for_every_moving_H": 2.5}, "forward at 400 °C": {"log10_per_second": {"HSE06": 6.6, "HISS": 5.4, "r²SCAN": 6.9}, "spread_in_decades": 1.5, "rate_over_that_with_D_for_every_moving_H": 1.8}, "reverse at 125 °C": {"log10_per_second": {"HSE06": 4.4, "HISS": 3.5, "r²SCAN": 4.9}, "spread_in_decades": 1.4, "rate_over_that_with_D_for_every_moving_H": 2.4}, "reverse at 400 °C": {"log10_per_second": {"HSE06": 8.1, "HISS": 7.6, "r²SCAN": 8.4}, "spread_in_decades": 0.8, "rate_over_that_with_D_for_every_moving_H": 2.1}}, "electrons_in_HSE06": {"gap of Si, eV": 1.13, "start": {"iao_charges": {"H235": -0.1, "H236": -0.14, "Si97": 0.9, "Si94": 0.13, "Si102": 1.1}, "localised orbitals over the valence edge of Si": [{"eV": 1.14, "spin": "both", "filling": 0.0, "largest_shares": {"Si94": 0.13, "H236": 0.06, "Si97": 0.05, "Si81": 0.03}}]}, "top": {"iao_charges": {"H235": -0.01, "H236": 0.15, "Si97": 0.74, "Si94": -0.14, "Si102": 1.1}}, "end": {"iao_charges": {"H235": 0.02, "H236": 0.0, "Si97": 0.83, "Si94": -0.16, "Si102": 1.11}, "localised orbitals over the valence edge of Si": [{"eV": 1.01, "spin": "both", "filling": 0.0, "largest_shares": {"Si97": 0.28, "Si82": 0.05, "Si91": 0.05, "Si76": 0.04}}]}}, "ends_in_HSE06": {"start": [{"atom": "H235", "bonds_angstrom": {"Si97": 1.471}}, {"atom": "H236", "bonds_angstrom": {"Si97": 1.562, "Si94": 1.608}, "bond_angles_degrees": [138.0]}, {"atom": "Si97", "bonds_angstrom": {"H235": 1.471, "H236": 1.562, "O107": 1.608, "Si91": 2.276}, "bond_angles_degrees": [92.6, 105.6, 107.0, 114.3, 116.4, 117.0]}, {"atom": "Si94", "bonds_angstrom": {"H236": 1.608, "Si81": 2.314, "Si86": 2.338, "Si102": 2.349}, "bond_angles_degrees": [82.2, 102.2, 107.7, 114.3, 122.4, 122.7]}, {"atom": "Si102", "bonds_angstrom": {"O113": 1.598, "O106": 1.64, "Si94": 2.349, "Si93": 2.403}, "bond_angles_degrees": [97.4, 102.1, 104.2, 106.5, 114.6, 132.1]}], "end": [{"atom": "H235", "bonds_angstrom": {"H236": 0.751}}, {"atom": "H236", "bonds_angstrom": {"H235": 0.751}}, {"atom": "Si97", "bonds_angstrom": {"O107": 1.604, "Si94": 2.272, "Si91": 2.273}, "bond_angles_degrees": [111.9, 112.0, 130.1]}, {"atom": "Si94", "bonds_angstrom": {"Si97": 2.272, "Si86": 2.339, "Si81": 2.347, "Si102": 2.351}, "bond_angles_degrees": [92.0, 104.9, 107.0, 108.2, 119.8, 120.8]}, {"atom": "Si102", "bonds_angstrom": {"O113": 1.599, "O106": 1.642, "Si94": 2.351, "Si93": 2.408}, "bond_angles_degrees": [101.0, 101.2, 104.6, 106.5, 114.4, 129.4]}]}, "near_atoms_in_HSE06_angstrom": {"start": {"H236": [0.29, -0.04, -0.94], "H235": [0.81, -1.08, 0.91], "Si97": [1.58, -0.43, -0.16], "Si94": [-0.28, 1.23, -1.76], "O113": [-1.08, 1.63, 1.22], "O107": [2.29, 0.94, 0.29], "Si102": [-1.04, 2.62, -0.03], "Si86": [-1.63, -0.41, -2.74], "O223": [1.23, 0.08, 2.99], "Hf214": [-0.51, 1.35, 3.13], "Si95": [-2.87, -1.75, -1.17], "Si91": [2.76, -1.79, -1.55], "O106": [-0.02, 3.84, 0.37], "O154": [-1.86, 0.04, 3.46], "O170": [0.57, -2.68, 2.93], "Si81": [1.33, 2.39, -2.94], "Si138": [1.31, -1.41, 3.68], "Si98": [3.49, 2.08, -0.01], "Si104": [-2.05, -3.7, 0.05], "O115": [-1.72, -3.7, 1.65], "Si80": [-0.16, -1.69, -4.08], "Si93": [-2.79, 3.72, -1.27], "O111": [3.56, -3.01, 1.41], "Si82": [3.98, -0.31, -2.88], "O192": [2.81, -2.05, 3.51], "Si100": [4.29, -2.75, -0.02], "Si99": [1.01, 4.95, -0.27], "Si77": [-2.96, 1.01, -4.07], "Si78": [-0.14, 3.73, -4.19]}, "top, those over 0.1 Å from the start": {"H236": [0.0, 0.0, 0.0], "H235": [0.56, -0.79, 0.62], "Si97": [1.51, -0.13, -0.47], "Si94": [-0.15, 1.12, -1.64], "O107": [2.41, 0.94, 0.35]}, "end, those over 0.1 Å from the start": {"H236": [-0.53, -0.84, 0.65], "H235": [-0.21, -1.44, 0.97], "Si97": [1.53, -0.02, -0.72], "Si94": [-0.18, 1.14, -1.65], "O107": [2.45, 0.9, 0.22], "Si91": [2.67, -1.83, -1.5]}}, "other_routes_in_r²SCAN": ["Its top lies 0.05 eV over the given one's.", "Its top lies 0.10 eV over the given one's."], "run_times": ["r²SCAN relaxation in our DFT code (234 atoms): 97 s on 16 vCPUs (AMD EPYC).", "r²SCAN single point with a search for lower states in our DFT code, 5 runs (233 to 235 atoms): 191 to 664 s each on 16 vCPUs (AMD EPYC, Intel Xeon).", "sketches of the reaction's routes from a model of springs: 3 s on 2 vCPUs (Intel Xeon).", "searches for saddles and their ends with a learned potential, and not DFT (235 atoms): 36 s on one shared H100.", "r²SCAN single point in our DFT code, 3 runs (235 atoms): 45 to 120 s each on 16 vCPUs (AMD EPYC 9755, AMD EPYC 9R45).", "r²SCAN relaxation of a reaction's end in our DFT code, 7 runs (233 to 235 atoms): 160 to 276 s each on 16 vCPUs (AMD EPYC, Intel Xeon).", "r²SCAN elastic band in our DFT code, 3 runs (235 atoms): 1,010 to 1,761 s each on 16 vCPUs (Intel Xeon).", "HSE06 relaxation in our DFT code (234 atoms): 419 s on 16 vCPUs (AMD EPYC).", "HSE06 single point with a search for lower states in our DFT code (234 atoms): 46 s on one H200.", "HSE06 relaxation of a reaction's end in our DFT code, 3 runs (233 to 235 atoms): 423 to 2,540 s each on 16 vCPUs (Intel Xeon, Intel Xeon Platinum 8488C).", "HSE06 elastic band in our DFT code (235 atoms): 4,050 s on 32 vCPUs (AMD EPYC).", "HSE06 single point with a search for lower states in our DFT code, 4 runs (233 to 235 atoms): 1,477 to 2,307 s each on 32 vCPUs (AMD EPYC 9755, Intel Xeon).", "HISS single point with a search for lower states in our DFT code, 4 runs (233 to 235 atoms): 1,119 to 1,859 s each on 32 vCPUs (AMD EPYC, AMD EPYC 9755).", "HISS single point with a search for lower states in our DFT code (234 atoms): 94 s on one H100.", "r²SCAN displacements of hydrogen in our DFT code, 3 runs (235 atoms): 437 to 834 s each on 16 vCPUs (AMD EPYC, Intel Xeon)."]}